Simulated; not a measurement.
{"material": "amorphous Si₄₄H₃₃N₂₃ at 2.417 g/cm³", "family": "covalent amorphous films", "design": {"base": "Si", "second": "N", "second_percent": 23, "third": "H", "third_percent": 33, "fourth": null, "fourth_percent": 0, "packing": 101}, "nominal_atomic_percent": {"H": 33.0, "N": 23.0, "Si": 44.0}, "method": "One cell of this glass, which learned potentials quenched from the melt and DFT then relaxed. One cell's values scatter about the glass's. Springs hindered gas molecules from forming while it was hot, and where there is Si they also hinder any O from bonding to C or H. The density is an input. So fast a quench leaves far more dangling bonds than a real film has, and the composition may really crystallise or unmix. VASP then calculated the cells in r²SCAN+rVV10 at one k-point, without spin. A cell counts as relaxed if no force is over 0.15 eV/Å. A learned potential proposes how the ions follow a strain or a field, and directions in which it slides are pinned. That can leave one cell's modulus a fifth too high. The moduli are Voigt's averages, an upper bound. Neighbours are counted within 0.4 Å of the sum of their covalent radii but not across four-membered rings, and their means are over the atoms other than hydrogen. The mean bond length averages each kind of bond's median, and leaves out bonds to hydrogen. The formation energy is from the elements' crystals and molecules, whose runs had their own cutoff and k-meshes, with no correction. The electrons' responses are plain r²SCAN's. The spectrum is of independent electrons on a finer mesh, with the empty bands raised by HSE06's shift. The index is at 633 nm, from ε∞ in a finite field, with that spectrum's dispersion. A defect's absorption can pull a cell's index below √ε∞.", "check_against_measurements": {"summary": "Against measurements on deposited films, at their measured densities, this method's mean error, and its root-mean-square error in a change, were: Young's modulus 15% high and 31% (9 cases, and 4 with no value); index 31% high and 76% (10 cases, and 7 with no value); dielectric constant κ 4% low and 23% (13 cases, and 1 with no value). Over amorphous materials of all sorts, they were 1% high and 2% for 50 bond lengths, and 1% high and 13% for 53 coordination numbers. The index did no better than predicting no change. No formation energy or thermal conductivity was compared.", "properties": {"Young's modulus": {"bar": "missed, with an error in a change of 31%, against a bar of 22% and 143% for predicting no change", "least_change_taken_as_resolved": "37%"}, "dielectric constant κ": {"bar": "missed, with an error in a change of 23%, against a bar of 15% and 40% for predicting no change", "least_change_taken_as_resolved": "27%"}, "mean bond length": {"bar": "missed, with an error in a change of 2.7% among films, against a bar of 2% and 22% for predicting no change", "least_change_taken_as_resolved": "4%"}, "mean coordination number": {"bar": "missed, with an error in a change of 13% (15% among films), against a bar of 10% and 69% for predicting no change", "least_change_taken_as_resolved": "17%"}}, "failed": {"refractive index": "an error in a change of 76%, against a bar of 3.5% and 18% for predicting no change"}}, "atoms_in_the_cell": {"H": 42, "N": 30, "Si": 57}, "density_g_per_cm3": 2.417, "youngs_modulus_gpa": 126.545, "mean_coordination": 3.678, "mean_bond_length_angstrom": 1.952, "formation_energy_ev_per_atom": -0.317, "pressure_gpa": 5.158, "static_dielectric_constant": 10.225, "refractive_index": 2.741, "bulk_modulus_gpa": 91.029, "shear_modulus_gpa": 49.887, "electronic_dielectric_constant": 6.972, "hse06_gap_between_levels_at_gamma_ev": 0.999, "failures": [], "structure_from_the_learned_potential": {"cubic_cell_side_angstrom": 11.234, "positions_angstrom": {"H": [[4.998, 2.907, 5.957], [6.1, 9.194, 1.413], [0.842, 2.807, 2.665], [7.577, 1.575, 4.991], [6.646, 6.572, 7.311], [0.455, 4.7, 7.926], [1.767, 10.898, 1.701], [6.69, 6.905, 1.844], [4.734, 10.345, 0.289], [3.055, 8.576, 10.996], [6.203, 0.74, 9.878], [9.146, 11.199, 4.756], [1.592, 11.079, 5.959], [1.812, 2.53, 0.655], [8.838, 10.506, 10.671], [7.8, 9.943, 5.647], [3.186, 9.231, 1.675], [10.283, 1.999, 5.408], [1.661, 7.26, 2.312], [9.716, 8.219, 5.882], [3.706, 6.712, 2.809], [8.525, 5.529, 6.625], [6.051, 10.716, 7.024], [2.405, 8.804, 6.036], [1.978, 6.945, 7.436], [10.123, 1.316, 0.806], [4.767, 8.009, 7.046], [11.144, 7.257, 8.803], [7.24, 8.665, 0.182], [4.465, 0.92, 6.841], [3.152, 0.427, 1.421], [0.442, 9.404, 5.642], [2.15, 8.452, 3.723], [0.258, 10.772, 7.411], [2.373, 1.765, 7.395], [3.87, 3.464, 11.107], [10.173, 1.434, 10.226], [0.656, 1.244, 8.58], [4.617, 1.582, 4.497], [0.194, 3.772, 0.737], [9.63, 5.488, 8.89], [6.095, 4.82, 6.552]], "N": [[8.149, 4.708, 2.069], [8.976, 6.425, 4.229], [3.412, 2.926, 2.455], [0.365, 6.859, 0.164], [3.518, 6.616, 5.337], [4.752, 4.28, 4.397], [6.21, 6.496, 4.523], [9.455, 8.088, 10.263], [0.931, 10.384, 1.429], [2.958, 4.203, 6.603], [6.292, 2.634, 2.688], [0.714, 6.947, 5.121], [5.178, 4.898, 1.686], [7.5, 0.973, 0.857], [9.169, 7.315, 1.608], [9.407, 10.438, 1.995], [5.265, 8.464, 6.26], [5.894, 11.104, 3.118], [7.691, 4.04, 4.67], [3.001, 10.903, 3.752], [11.035, 5.531, 2.679], [10.57, 8.83, 3.428], [2.063, 2.066, 4.865], [4.756, 8.704, 3.619], [0.177, 0.349, 3.757], [1.955, 4.655, 4.139], [2.417, 5.189, 1.161], [10.57, 4.507, 5.304], [7.614, 8.729, 3.45], [9.011, 1.937, 3.028]], "Si": [[6.09, 1.108, 1.872], [7.653, 7.461, 4.619], [3.896, 6.053, 1.521], [9.288, 1.156, 9.071], [2.03, 3.063, 3.481], [7.742, 8.018, 10.182], [9.927, 1.122, 4.287], [4.781, 10.273, 6.406], [3.518, 1.219, 9.683], [9.006, 0.841, 1.625], [0.71, 10.505, 10.948], [4.616, 0.137, 4.304], [6.748, 5.538, 1.294], [1.017, 7.015, 9.756], [9.952, 9.711, 10.088], [1.689, 0.414, 4.606], [9.328, 5.926, 2.601], [10.905, 8.328, 5.015], [11.016, 10.319, 2.668], [1.04, 6.166, 1.576], [0.12, 3.497, 10.521], [7.008, 7.931, 6.803], [3.339, 4.935, 5.111], [7.405, 1.426, 10.409], [4.976, 2.973, 9.065], [6.144, 9.422, 2.849], [6.659, 5.913, 10.183], [1.94, 2.785, 6.433], [9.077, 8.806, 2.537], [7.219, 9.412, 8.531], [4.913, 3.635, 2.827], [4.365, 7.503, 10.999], [3.549, 10.359, 8.479], [8.903, 3.006, 7.778], [6.21, 4.854, 5.087], [3.183, 9.294, 3.132], [4.301, 0.521, 0.504], [1.5, 4.844, 9.261], [2.845, 3.522, 0.925], [2.105, 9.07, 9.778], [2.12, 7.364, 6.023], [1.152, 1.414, 9.966], [9.895, 6.88, 0.099], [4.867, 7.503, 4.821], [9.403, 4.806, 10.212], [10.137, 10.505, 7.945], [4.669, 6.497, 8.982], [10.988, 3.672, 6.783], [8.17, 10.709, 6.86], [5.425, 2.062, 7.05], [3.521, 4.546, 8.227], [0.444, 5.438, 4.308], [7.854, 3.271, 3.09], [7.378, 3.698, 9.572], [8.954, 5.064, 5.297], [5.122, 8.856, 9.259], [7.583, 1.635, 6.463]]}}, "structure_relaxed_by_dft": {"cubic_cell_side_angstrom": 11.234, "positions_angstrom": {"H": [[5.018, 2.93, 5.907], [6.031, 9.126, 1.414], [0.775, 2.81, 2.638], [7.529, 1.5, 4.963], [6.596, 6.563, 7.3], [0.032, 5.028, 7.627], [1.792, 10.93, 1.728], [6.806, 6.893, 1.931], [4.781, 10.31, 0.28], [3.005, 8.939, 11.004], [6.254, 0.667, 9.835], [9.101, 11.147, 4.724], [1.598, 11.06, 5.976], [1.857, 2.543, 0.57], [8.844, 10.492, 10.535], [7.786, 9.886, 5.695], [3.179, 9.181, 1.699], [10.21, 1.937, 5.446], [1.601, 7.342, 2.449], [9.672, 8.202, 5.854], [3.767, 6.936, 2.768], [8.461, 5.509, 6.578], [5.961, 10.74, 7.139], [2.337, 8.726, 6.224], [1.968, 6.72, 7.466], [10.129, 1.332, 0.773], [4.777, 8.015, 7.084], [0.105, 6.933, 8.859], [7.39, 8.853, 0.239], [4.362, 0.981, 6.829], [3.187, 0.421, 1.416], [0.441, 9.384, 5.641], [2.127, 8.5, 3.805], [0.238, 10.831, 7.244], [2.26, 1.804, 7.403], [4.158, 3.346, 0.092], [10.204, 1.657, 10.106], [0.741, 1.118, 8.604], [4.623, 1.59, 4.535], [0.077, 3.666, 0.613], [9.394, 5.601, 8.773], [6.057, 4.798, 6.54]], "N": [[8.169, 4.67, 2.038], [8.92, 6.398, 4.193], [3.345, 2.959, 2.39], [0.412, 6.833, 0.231], [3.483, 6.605, 5.337], [4.706, 4.265, 4.371], [6.167, 6.496, 4.525], [9.555, 8.117, 10.254], [0.957, 10.417, 1.447], [2.945, 4.192, 6.596], [6.255, 2.63, 2.622], [0.676, 6.916, 5.153], [5.204, 4.962, 1.76], [7.507, 0.918, 0.841], [9.192, 7.295, 1.575], [9.434, 10.42, 1.966], [5.255, 8.472, 6.269], [5.867, 11.102, 3.101], [7.626, 4.01, 4.626], [2.998, 10.923, 3.764], [11.024, 5.537, 2.697], [10.558, 8.813, 3.427], [2.013, 2.08, 4.865], [4.742, 8.747, 3.678], [0.157, 0.32, 3.787], [1.898, 4.626, 4.176], [2.469, 5.266, 1.398], [10.492, 4.439, 5.212], [7.608, 8.727, 3.429], [8.979, 1.896, 3.022]], "Si": [[6.088, 1.095, 1.838], [7.624, 7.447, 4.59], [3.941, 6.127, 1.57], [9.322, 1.16, 9.011], [1.992, 3.06, 3.431], [7.824, 8.103, 10.265], [9.891, 1.083, 4.296], [4.764, 10.271, 6.421], [3.604, 1.226, 9.664], [9.025, 0.825, 1.6], [0.72, 10.616, 10.972], [4.616, 0.146, 4.312], [6.77, 5.554, 1.327], [1.192, 6.902, 9.878], [10.046, 9.745, 10.074], [1.673, 0.421, 4.628], [9.329, 5.904, 2.576], [10.888, 8.308, 5.017], [11.031, 10.299, 2.674], [1.066, 6.218, 1.684], [0.154, 3.581, 10.35], [6.997, 7.911, 6.787], [3.302, 4.919, 5.094], [7.466, 1.346, 10.375], [5.04, 3.021, 9.029], [6.119, 9.411, 2.846], [6.707, 6.068, 10.268], [1.843, 2.828, 6.432], [9.08, 8.789, 2.506], [7.161, 9.351, 8.546], [4.848, 3.622, 2.784], [4.745, 7.335, 10.972], [3.481, 10.372, 8.45], [8.843, 2.984, 7.705], [6.158, 4.836, 5.068], [3.165, 9.305, 3.158], [4.319, 0.483, 0.48], [2.078, 4.785, 9.858], [2.839, 3.653, 0.724], [2.067, 9.103, 9.834], [2.076, 7.276, 6.1], [1.243, 1.477, 9.957], [9.956, 6.874, 0.071], [4.828, 7.504, 4.841], [9.39, 4.859, 10.078], [10.194, 10.516, 7.915], [4.804, 6.445, 8.861], [10.934, 3.826, 6.817], [8.159, 10.638, 6.931], [5.399, 2.061, 7.007], [3.55, 4.563, 8.183], [0.393, 5.406, 4.324], [7.825, 3.244, 3.052], [7.423, 3.587, 9.603], [8.9, 5.019, 5.252], [5.032, 8.844, 9.276], [7.543, 1.555, 6.439]]}}, "run_times": ["melt and quenches on learned NEPs in LAMMPS, and an anneal on PET-MAD-S 1.6, 6 runs (128 to 132 atoms): 3,506 to 6,059 s each on 4 vCPUs (Intel Xeon).", "r²SCAN+rVV10 relaxation in VASP, 6 runs (128 to 132 atoms): 527 to 978 s each on 16 vCPUs (AMD EPYC, Intel Xeon).", "r²SCAN response to a field in VASP, 4 runs (129 to 132 atoms): 1,289 to 2,078 s each on 16 vCPUs (AMD EPYC).", "r²SCAN+rVV10 force constants in VASP, 4 runs (129 to 132 atoms): 770 to 1,198 s each on 16 vCPUs (AMD EPYC).", "r²SCAN+rVV10 elastic constants in VASP, 6 runs (128 to 132 atoms): 694 to 1,306 s each on 16 vCPUs (AMD EPYC, Intel Xeon).", "HSE06 levels in VASP, 4 runs (129 to 132 atoms): 82 to 207 s each on 16 vCPUs (AMD EPYC, Intel Xeon).", "r²SCAN optical spectrum in VASP, 4 runs (129 to 132 atoms): 323 to 628 s each on 16 vCPUs (AMD EPYC, Intel Xeon)."]}